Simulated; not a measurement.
{"formula": "TlCoCrSe3", "space_group": "P2_1/m", "property": "altermagnetism and spin splitting", "method": {"name": "r²SCAN", "program": "dft", "known_error": "Its classing of a given order agreed with a second analysis for all 137 antiferromagnets in our tests, so it is as sure as the calculated order and structure."}, "notes": ["These values belong to the calculated collinear order, which may well not be the real one, and another order would have others.", "In the calculated order, spins are opposed in all of the Co–Co pairs at 2.73 Å and in all of the Co–Cr pairs at 3.19 Å. The real crystal's pattern can be another.", "The values leave out spin–orbit coupling.", "The remaining notes are on the crystal's structure and ground state.", "r²SCAN's large moments can open a gap in a chalcogenide or pnictide of Fe, Co or Ni that is really a metal, as FeSe is, though a real gap may also be over twice as wide.", "r²SCAN can choose the wrong magnetic order, or give one to a crystal that really has none."], "caution": "The crystal's structure or ground state is in some doubt; see the notes after the results.", "structure": {"cell": {"a": 8.498, "b": 3.814, "c": 10.175, "beta": 119.4}, "sites": [["Tl", "2e", 0.0181, 0.25, 0.2407], ["Co", "2e", 0.5294, 0.25, 0.6056], ["Cr", "2e", 0.4688, 0.25, 0.1418], ["Se", "2e", 0.3317, 0.25, 0.8609], ["Se", "2e", 0.6654, 0.25, 0.4442], ["Se", "2e", 0.7423, 0.25, 0.8659]], "relaxed_in": "r²SCAN", "starting_structure": "a calculated one from the Alexandria database"}, "values": {"is_altermagnet": false, "largest_spin_moment_within_a_sphere_μB": 2.93}, "ground_state": {"method": "r²SCAN", "program": "dft", "energy_above_hull_meV_per_atom": 18, "magnetic_order": "antiferromagnetic"}, "notes_on_the_results": {"notes": ["It isn't an altermagnet, since a translation takes one spin's atoms to the other's, which makes the two spins' bands the same at every k-point. None of the orders that were searched is one.", "The remaining notes are on the crystal's structure and ground state.", "The crystal's relaxation moved far from the starting structure.", "The ground state's band edges weren't searched for again with spin–orbit coupling, so its gap with that may be too wide."]}}